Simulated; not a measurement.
{"formula": "CaLa2Ga6", "space_group": "P6/mmm", "property": "relaxed structure and formation energy", "method": {"name": "r²SCAN", "program": "dft", "known_error": "On alloys and other crystals with few anions or none in our tests, it missed measured formation enthalpies by 0.05 eV per atom and volumes by 1.5% on average. Its competing phases and elements may have used one too. Put on one zero, their energies agreed within 0.13 meV per atom in nine of ten, but about one magnetic run in fifty ended in another state."}, "notes": ["A learned potential took the relaxation's first steps, and DFT finished it. No distortion of lower symmetry was looked for, except any that an order of spins or orbitals brings, so the crystal may be unstable against one.", "The hull is built from a list of measured and predicted phases of these elements, in the same method. Most of those were relaxed by a learned potential and then loosely by DFT, which in a few left the potential's cell as it was.", "The states at the Fermi level are averaged over about 0.1 eV.", "The formation energy is relative to fcc Ca, double hcp La and α-Ga.", "Our list of phases has no other structure of this formula, so none was compared."], "values": {"formation_energy_eV_per_atom": -0.736, "energy_above_hull_meV_per_atom": 11, "cohesive_energy_eV_per_atom": 3.73, "band_gap_eV": 0.0, "states_at_fermi_level_per_eV_per_atom": 0.46, "unenhanced_sommerfeld_coefficient_mJ_per_K2_per_mol_of_atoms": 1.08, "density_g_per_cm3": 5.75, "volume_Å3_per_atom": 23.63, "magnetic_order": "none", "dimensions_of_bonding": 3, "is_polar": false, "nearest_neighbours_Å": {"Ga–Ga": 2.47, "Ca–Ga": 3.33, "La–Ga": 3.33}, "neighbours": {"Ca": "12 Ga at 3.33 Å", "La": "12 Ga at 3.33 Å", "Ga": "3 Ga at 2.47 Å, 2 Ca at 3.33 Å and 4 La at 3.33 Å"}, "lowest_mixture_of_other_formulas": [{"formula": "LaGa2", "space_group": "P6/mmm", "share_of_atoms": 0.667, "formation_energy_eV_per_atom": -0.819, "structure_is_from": "the Materials Project"}, {"formula": "CaGa2", "space_group": "P6_3/mmc", "share_of_atoms": 0.333, "formation_energy_eV_per_atom": -0.601, "structure_is_from": "the Materials Project"}], "energy_above_that_mixture_meV_per_atom": 11}, "structure": {"cell": {"a": 7.406, "c": 4.477}, "sites": [["Ca", "1a", 0, 0, 0], ["La", "2c", "1/3", "2/3", 0], ["Ga", "6k", 0.3332, 0, 0.5]], "relaxed_in": "r²SCAN", "before_relaxation": {"source": "a calculated one from the Alexandria database", "space_group": "P6/mmm", "cell": {"a": 7.467, "c": 4.454}, "sites": [["Ca", "1a", 0, 0, 0], ["La", "2c", "1/3", "2/3", 0], ["Ga", "6k", 0.3336, 0, 0.5]]}}, "notes_on_the_results": {"notes": ["The relaxed crystal is itself among the listed phases, one from Alexandria.", "No lower state came from starting with parallel or opposed spins."]}, "run_times": {"relaxation_and_ground_state": ["The learned potential PET-MAD, first guess at the structure, which DFT may not use (9 atoms): 10 s on 4 vCPUs (AMD EPYC).", "r²SCAN single point, 10 runs: from 5 s (9 atoms, 288 k-points, light settings) to 27 s (18 atoms, 144 k-points, spin-polarised, light settings) on 4 vCPUs, summing to 2.4 min.", "r²SCAN relaxation (9 atoms, 225 k-points, 5 steps): 10 s on 4 vCPUs (AMD EPYC 9R45).", "r²SCAN single point with band energies (9 atoms, 243 k-points, bands at 116 k-points): 22 s on 4 vCPUs (Intel Xeon 6975P-C).", "Together these used 12 vCPU-minutes."]}}